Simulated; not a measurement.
{"title": "Sc (adatom) + Al (top layer) → Sc (top layer) + Al (adatom), on AlN(10-10), with its path", "sort": "an adatom's exchange into the top layer", "process": "epitaxy on AlN from the vapour, or its doping, pretreatment or contamination", "equation": "Sc (adatom) + Al (top layer) → Sc (top layer) + Al (adatom)", "surface": "AlN(10-10): the unreconstructed m-plane. It is clean. Before the step it holds one adatom, in the lowest place that was found outside the top layer. The displaced atom ends wherever the lowest path that was found leaves it, which needn't be its own lowest place.", "series": [{"series": "an adatom's exchange into the top layer, as the dopant changes (its sublattice: cation sites; crystal: AlN; face: (10-10); cover: none)", "what_changes": "the dopant", "here": "Sc"}, {"series": "an adatom's exchange into the top layer, as the crystal changes (dopant: Sc; its sublattice: cation sites; face: (10-10); cover: none)", "what_changes": "the crystal", "here": "AlN"}, {"series": "an adatom's exchange into the top layer, as the face changes (dopant: Sc; its sublattice: cation sites; crystal: AlN; cover: none)", "what_changes": "the face", "here": "(10-10)"}], "method": {"slab": "The slab has 6 atomic layers, and was built at the bulk's r²SCAN+rVV10 lattice constants. Its lowest two layers are held, as is the underside's ending of H. The top's reconstruction and cover were chosen, and weren't tested against others. For this record DFT relaxed all but the 48 held atoms of the slab's 113 (Al₄₈ScN₄₈H₁₆), in a periodic cell of 12.42 by 9.95 Å at 90° (1.23 nm²) that is 22.5 Å high.", "dft": "Plane-wave PAW DFT in our DFT code, with a cutoff of 510 eV (around which the plane waves fade out), a 2×2 mesh of k-points shifted from Γ by 0.5 and 0.5 of a step, Gaussian smearing of 0.02 eV and a dipole correction. Structures were converged on r²SCAN+rVV10's own forces, to 0.03 eV/Å unless a doubt says otherwise, by our optimiser, in which a learned potential only chooses the next point. Each energy is then a single point with a search for lower electronic states, magnetic ones included. The values in HSE06-D3(BJ), rev-vdW-DF2 and RPBE are such single points on r²SCAN+rVV10's structures, and not those methods' own minima or saddles. RPBE has no dispersion term, so can put a state that dispersion binds, as it does a large adsorbed molecule, far too high.", "search": "Paths were searched with the potential PET-MAD (PET-MAD-S 1.6, learned from r²SCAN without spin), with D3(BJ) added. It relaxed 32 chains of images to 8 given ends, and found 32 paths, repeats included. DFT's path ran on past the finished exchange, to an end that was little or no lower, and that tail is left out. 3 of the lowest paths were then tried in DFT. The record gives one that runs downhill from the gas if there is one, and otherwise the lowest, preferring those without side reactions. Each saddle has a negative curvature in DFT, and was followed down on both sides. A lower path, or another reaction altogether, may exist.", "zero_point_terms": "They are harmonic, from the vibrations of 6 atoms at and around the reacting bonds, with all the others held. Each is for r²SCAN+rVV10's own states, and needn't suit a method whose value is between others.", "warnings": "The optimiser's points go through the program's interface for dynamics, which can warn of a trajectory's energy whenever the search jumps to an unrelated structure. A real change of electronic state at a given structure shows against its single point, and is then listed as a doubt."}, "known_errors": ["This sort of step hasn't been checked against measurements. Where 17 of our saddles' energies from the gas were set against experiments, mostly for small molecules on silicon and metals, r²SCAN+rVV10 was off by 0.38 eV on average (70% of their mean size), and too low in 16. On the same structures the error was 0.30 eV (55%) in rev-vdW-DF2, 0.28 eV (51%) in RPBE.", "In 94 random steps of this kind, a second search with two to four times the tries found a path more than 0.1 eV lower, or one with no barrier, in 6, where barriers averaged 1.0 eV. Six slower ones hadn't ended, and neither search can find a mechanism that wasn't among its routes.", "On our structures, mostly of non-metals, VASP's single points repeated 133 of r²SCAN+rVV10's barriers to 0.008 eV on average (1% of their mean size), and 159 reaction energies to 0.012 eV (1%). A finer k-mesh moved such values by under 0.01 eV on average (under 1%), and by 0.17 eV at most.", "Energies are electronic ones, extrapolated to no smearing, with no zero-point, thermal or entropy terms and no spin–orbit coupling. They hold for this slab and coverage, and the slab's size wasn't varied for this case."], "doubts": ["Some of these results are doubtful; see the notes after them."], "reacting_bonds": {"site_and_mechanism": "the Sc adatom takes a top Al atom's place, and pushes it out onto the surface"}, "outcome": "Two saddles were found on the path.", "values": [{"quantity": "barrier", "definition": "The energy of saddle 1 less that of the surface before the step. It's the path's largest rise from a minimum to a later saddle. The path itself starts 0.13 eV above the latter, and no barrier between those two was calculated.", "eV": {"r²SCAN+rVV10": 1.73, "HSE06-D3(BJ)": 1.56, "rev-vdW-DF2": 1.56, "RPBE": 1.54}, "agreement": "The slab's 3 methods with dispersion span 0.17 eV, or 10% of r²SCAN+rVV10's value.", "zero_point_term_to_add_eV": {"r²SCAN+rVV10": -0.05}}, {"quantity": "reverse barrier", "definition": "The energy of saddle 1 less that of the path's end. It's the largest such rise on the way back from the path's end.", "eV": {"r²SCAN+rVV10": 2.02, "HSE06-D3(BJ)": 1.96, "rev-vdW-DF2": 1.9, "RPBE": 1.88}, "agreement": "The slab's 3 methods with dispersion span 0.12 eV, or 6% of r²SCAN+rVV10's value.", "zero_point_term_to_add_eV": {"r²SCAN+rVV10": -0.05}}, {"quantity": "reaction energy", "definition": "The energy of the path's end less that of the surface before the step. It's negative where the step releases energy. The product is the minimum in which this path ends, and may not be the lowest.", "eV": {"r²SCAN+rVV10": -0.29, "HSE06-D3(BJ)": -0.4, "rev-vdW-DF2": -0.34, "RPBE": -0.34}, "agreement": "The slab's 3 methods with dispersion agree on the sign, and span 0.11 eV, or 38% of r²SCAN+rVV10's value. RPBE, without dispersion, has the same sign as r²SCAN+rVV10.", "zero_point_term_to_add_eV": {"r²SCAN+rVV10": 0.0}}, {"quantity": "reaction energy to the lowest product found", "definition": "The same equation's energy, to the lowest product of a separate search over sites and conformers, which a learned potential proposed and DFT relaxed. No path to that product was calculated. This case's series take this value. In it Al3 is bonded to N6 and N7; Sc113 is bonded to N23, N24, N7 and N15.", "eV": {"r²SCAN+rVV10": -0.42, "HSE06-D3(BJ)": -0.56, "rev-vdW-DF2": -0.44, "RPBE": -0.43}, "agreement": "The slab's 3 methods with dispersion agree on the sign, and span 0.14 eV, or 33% of r²SCAN+rVV10's value. RPBE, without dispersion, has the same sign as r²SCAN+rVV10."}], "rate_constants": {"about": "log₁₀ of rates in s⁻¹ over one saddle at one site, by harmonic transition-state theory. Each takes its method's energies, and r²SCAN+rVV10's quantum vibrations of the atoms that the zero-point terms cover, with those under 50 cm⁻¹ raised to that. The spread is that of the methods with dispersion. It isn't the whole error, since tunnelling, other paths, anharmonic motion and the other atoms' entropy are left out. None is given where a barrier is too low for the theory, or from a molecule that the method binds by under 3kT. They haven't been checked against measurements, and aren't rates of growth or etching.", "tables": [{"of": "From the surface before the step over saddle 1.", "rates": [{"celsius": 1100, "log10_per_second": {"r²SCAN+rVV10": 7.0, "HSE06-D3(BJ)": 7.6, "rev-vdW-DF2": 7.6, "RPBE": 7.7}, "spread_in_decades": 0.6}, {"celsius": 1350, "log10_per_second": {"r²SCAN+rVV10": 8.0, "HSE06-D3(BJ)": 8.5, "rev-vdW-DF2": 8.5, "RPBE": 8.6}, "spread_in_decades": 0.5}, {"celsius": 1600, "log10_per_second": {"r²SCAN+rVV10": 8.7, "HSE06-D3(BJ)": 9.1, "rev-vdW-DF2": 9.1, "RPBE": 9.2}, "spread_in_decades": 0.4}]}, {"of": "Backwards from the path's end over saddle 1.", "rates": [{"celsius": 1100, "log10_per_second": {"r²SCAN+rVV10": 5.6, "HSE06-D3(BJ)": 5.8, "rev-vdW-DF2": 6.1, "RPBE": 6.1}, "spread_in_decades": 0.5}, {"celsius": 1350, "log10_per_second": {"r²SCAN+rVV10": 6.8, "HSE06-D3(BJ)": 6.9, "rev-vdW-DF2": 7.1, "RPBE": 7.2}, "spread_in_decades": 0.3}, {"celsius": 1600, "log10_per_second": {"r²SCAN+rVV10": 7.6, "HSE06-D3(BJ)": 7.8, "rev-vdW-DF2": 7.9, "RPBE": 8.0}, "spread_in_decades": 0.3}]}]}, "states": {"about": "All of these are r²SCAN+rVV10's, unless a key names another method. An atom's number is its place in the cell, and a bonded neighbour is any atom within about 1.3 times the sum of the covalent radii, which at a saddle can be a mere contact. Energies count from the surface before the step, with any arriving gas far away. An imaginary wavenumber is from DFT's curvature along a direction that the optimiser's model gave, so its size is a lower limit. Atoms' moments are Hirshfeld's. A slab's gap and edges are those of the whole thin slab at its k-points, surface states and underside included, so they aren't the material's own. Those points omit Γ, so they can overstate even the slab's gap, and serve only to compare states. The dipole is the whole cell's, and is positive where its positive end is on top.", "in_order": [{"state": "the surface before the step", "is": "a minimum", "energy_eV": 0.0, "bonded_neighbours_Å": {"Sc113": "N8 2.05, N7 2.05", "Al3": "N24 1.84, N23 1.88, N7 1.92"}, "bader_charges_e": {"Sc113": 1.18, "Al3": 2.08}, "moments_muB": {"cell": 1.0, "Sc113": 0.35, "Al4": 0.3, "Al3": -0.21, "Al11": 0.17}, "gap_eV": {"r²SCAN+rVV10": 0.97, "HSE06-D3(BJ)": 1.2}, "band_edges_from_the_vacuum_eV": {"r²SCAN+rVV10": {"highest_filled": -3.64, "lowest_empty": -2.67}, "HSE06-D3(BJ)": {"highest_filled": -3.67, "lowest_empty": -2.47}}, "dipole_e_Å": 1.15}, {"state": "the path's start", "is": "a minimum", "energy_eV": 0.13}, {"state": "saddle 1", "is": "a saddle", "energy_eV": 1.73, "imaginary_wavenumber_per_cm": 110, "bonded_neighbours_Å": {"Sc113": "N7 2.04, N24 2.16, N8 2.52, Al3 2.75", "Al3": "N15 1.88, N23 2.32, Sc113 2.75"}, "bader_charges_e": {"Sc113": 1.67, "Al3": 0.95}, "moments_muB": {"cell": 1.0, "Al4": 0.37, "Sc113": 0.35}, "gap_eV": {"r²SCAN+rVV10": 1.25, "HSE06-D3(BJ)": 1.71}, "dipole_e_Å": 1.03, "other_bonds_since_the_reactants": "Al3–N15, N7–Al11 and N24–Sc113 formed, and Al3–N7, Al3–N23, Al3–N24 and N8–Sc113 parted"}, {"state": "intermediate 1", "is": "a minimum", "energy_eV": -0.27, "bonded_neighbours_Å": {"Sc113": "N7 1.93, N24 2.09, N23 2.09, Al3 3.29", "Al3": "N15 1.87, Al11 2.75, Al19 3.15, Al20 3.16, Sc113 3.29"}, "bader_charges_e": {"Sc113": 1.81, "Al3": 0.58}, "moments_muB": {"cell": 1.0, "Al11": 0.29, "Al3": 0.26, "Sc113": 0.17, "N15": 0.11}, "gap_eV": {"r²SCAN+rVV10": 1.35, "HSE06-D3(BJ)": 1.63}, "dipole_e_Å": 0.91, "other_bonds_since_the_reactants": "Al3–N15, N23–Sc113 and N24–Sc113 formed, and Al3–N7, Al3–N23, Al3–N24 and N8–Sc113 parted"}, {"state": "saddle 2", "is": "a saddle", "energy_eV": -0.22, "imaginary_wavenumber_per_cm": 67, "bonded_neighbours_Å": {"Sc113": "N7 1.93, N24 2.09, N23 2.10, Al3 3.35", "Al3": "N15 1.92, Al20 2.76, Al11 2.76, Sc113 3.35"}, "bader_charges_e": {"Sc113": 1.82, "Al3": 0.59}, "moments_muB": {"cell": 1.0, "Al11": 0.27, "Al3": 0.23, "Sc113": 0.17}, "gap_eV": {"r²SCAN+rVV10": 1.28, "HSE06-D3(BJ)": 1.54}, "dipole_e_Å": 0.86, "other_bonds_since_the_reactants": "Al3–N15, N23–Sc113 and N24–Sc113 formed, and Al3–N7, Al3–N23, Al3–N24 and N8–Sc113 parted"}, {"state": "the path's end", "is": "a minimum", "energy_eV": -0.29, "bonded_neighbours_Å": {"Sc113": "N7 1.93, N24 2.09, N23 2.10", "Al3": "N15 2.06, N16 2.07"}, "bader_charges_e": {"Sc113": 1.82, "Al3": 0.7}, "moments_muB": {"cell": 1.0, "Al11": 0.18, "Al3": 0.17, "Sc113": 0.17, "Al12": 0.12}, "gap_eV": {"r²SCAN+rVV10": 1.16, "HSE06-D3(BJ)": 1.38}, "dipole_e_Å": 0.79, "other_bonds_since_the_reactants": "Al3–N15, Al3–N16, N23–Sc113 and N24–Sc113 formed, and Al3–N7, Al3–N23, Al3–N24 and N8–Sc113 parted"}]}, "structures": {"about": "Positions in Å of the reacting groups and the atoms that hold them, with the vacuum along +z. The slab is periodic in its plane, so two bonded atoms may be printed a cell apart. The minima and saddles are r²SCAN+rVV10's.", "the path's start": "Al3 7.81 2.44 13.76; N7 7.87 4.37 13.80; N8 10.75 4.37 13.80; Al11 7.78 -2.38 13.54; N15 7.77 -0.63 13.70; N16 10.85 -0.63 13.70; Al20 9.31 -0.03 12.93; N23 6.23 1.87 12.90; N24 9.31 1.85 12.82; Sc113 9.31 4.18 15.33", "saddle 1": "Al3 7.36 0.78 14.78; N7 7.83 5.04 13.85; N8 10.73 4.27 13.71; Al11 7.76 -2.72 13.58; N15 7.70 -0.76 13.77; N16 10.86 -0.55 13.73; Al20 9.31 -0.02 12.92; N23 6.24 1.72 12.98; N24 9.30 1.89 12.96; Sc113 8.56 3.24 14.47", "saddle 2": "Al3 8.70 -0.50 15.42; N7 7.77 4.34 13.75; N8 10.86 4.35 13.72; Al11 7.80 -2.46 13.70; N15 7.81 -0.58 13.71; N16 10.79 -0.65 13.76; Al20 9.35 -0.01 12.79; N23 6.17 1.84 12.89; N24 9.37 1.85 12.83; Sc113 7.79 2.44 14.08", "the path's end": "Al3 9.29 -0.54 15.24; N7 7.77 4.32 13.75; N8 10.85 4.36 13.72; Al11 7.83 -2.43 13.67; N15 7.87 -0.57 13.74; N16 10.74 -0.64 13.77; Al20 9.33 0.00 12.71; N23 6.18 1.83 12.90; N24 9.37 1.86 12.80; Sc113 7.82 2.41 14.08"}, "notes_on_the_results": {"doubts": ["The program warned of the electronic state or energy of the path's start (changed order)."]}, "run_times": ["relaxations with the learned potential PET-MAD and D3(BJ), 5 runs (113 atoms): 49 to 129 s each on 8 vCPUs (Intel Xeon).", "r²SCAN+rVV10 relaxation in our DFT code, with the learned potential PET-MAD choosing the steps, 3 runs (113 atoms): 209 to 290 s each on 16 vCPUs (AMD EPYC).", "r²SCAN+rVV10 single point in our DFT code, with a search for lower electronic states, 8 runs (113 atoms): 103 to 289 s each on 16 vCPUs (AMD EPYC, AMD EPYC 9755, Intel Xeon).", "search for the step's paths with the learned potential PET-MAD and D3(BJ) (113 atoms): 1,872 s on 16 vCPUs (AMD EPYC).", "r²SCAN+rVV10 search for saddles and their ends in our DFT code, with the learned potential PET-MAD choosing the steps (113 atoms): 9,538 s on 16 vCPUs (Intel Xeon).", "rev-vdW-DF2 single point in our DFT code, with a search for lower electronic states, 2 runs (113 atoms): 82 to 119 s each on 16 vCPUs (AMD EPYC).", "RPBE single point in our DFT code, with a search for lower electronic states, 2 runs (113 atoms): 125 to 187 s each on 16 vCPUs (AMD EPYC 9755, Intel Xeon).", "HSE06-D3(BJ) single point in our DFT code, with a search for lower electronic states, 2 runs (113 atoms): 351 to 573 s each on 16 vCPUs (AMD EPYC).", "rev-vdW-DF2 single points on 4 structures in our DFT code, with a search for lower electronic states (113 atoms): 1,214 s on 16 vCPUs (Intel Xeon).", "RPBE single points on 4 structures in our DFT code, with a search for lower electronic states (113 atoms): 414 s on 16 vCPUs (Intel Xeon).", "HSE06-D3(BJ) single points on 4 structures in our DFT code, with a search for lower electronic states (113 atoms): 1,993 s on 16 vCPUs (Intel Xeon).", "r²SCAN+rVV10 force constants by finite differences in our DFT code, 5 runs (113 atoms): 623 to 1,613 s each on 16 vCPUs (AMD EPYC, Intel Xeon)."]}